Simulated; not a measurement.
{"series": "WCl2*, on the clean faces of conductors", "what_changes": "the face", "about": "These values are gathered from the members' own records, and the series may have further members that aren't given here. A pair of members is compared in the methods that have both. The methods disagree on it if two put it in opposite orders, each by more than any stated margin, and it's otherwise too close to tell if one is within that margin. Signs are counted likewise. A percentage is null where the mean size is within the margin. Agreement between methods doesn't show that they're right.", "quantities": [{"quantity": "the energy of W(solid) + 2 HCl(g) → WCl2* + H2(g), in eV", "methods_and_checks": ["Plane-wave PAW DFT. rev-vdW-DF2 made the structures and vibrations, from starts that learned potentials proposed, and r²SCAN+rVV10, optB88-vdW and RPBE are single points on those structures. optB88-vdW is close kin to rev-vdW-DF2, so their agreement shows little, and RPBE has no dispersion, so it binds large fragments too weakly. A star marks what is adsorbed. Each fragment is alone in its cell on a clean face, where a film that grows is crowded and rough. Energies are electronic, with no zero-point energy unless they say so. Against 9 binding energies of H, O and small molecules on Ru, Rh and Ir, derived from measurements, the mean absolute error was 0.33 eV (29% of the mean size) in rev-vdW-DF2, 0.49 (43%) in r²SCAN+rVV10, 0.33 (29%) in optB88-vdW and 0.29 (25%) in RPBE. In rev-vdW-DF2, all of them were too strong. RPBE's error is mostly that of NH₃ and two alkanes, which it binds too weakly or not at all. In rev-vdW-DF2, 7 differences between them of over 0.2 eV (0.61 on average) were 25% off, and 100% had the right sign. So rev-vdW-DF2 missed our pass mark (0.2 eV and 25%, with differences under 50% off and 85% right in sign). Trends between faces are barely tested. No measured case had a halogen, a precursor or a large ligand, or was on Mo or a compound. In all 26 whole reactions that were checked against tabulated enthalpies (of metal halides, carbonyls and RuO₄), all four methods put the way from the gaseous precursor to the film too far uphill, by a mean 1.6 to 1.9 eV a molecule (47% to 57% of the mean size). Their spread doesn't show this error, and how it's shared among the steps is unknown."], "members": [{"member": "W(110)", "rev-vdW-DF2": -2.72, "r²SCAN+rVV10": -2.91, "optB88-vdW": -2.87, "RPBE": -1.97}, {"member": "tetragonal WSi₂(112)", "rev-vdW-DF2": -2.2, "r²SCAN+rVV10": -2.42, "optB88-vdW": -2.3, "RPBE": -1.71}], "agreement": {"margin": 0.05, "all methods but RPBE": {"on_each_member's_sign": {"agree": 2, "disagree": 0}, "on_each_pair's_order": {"agree": 1, "disagree": 0}}, "all methods": {"on_each_member's_sign": {"agree": 2, "disagree": 0}, "on_each_pair's_order": {"agree": 1, "disagree": 0}}, "r²SCAN+rVV10 against rev-vdW-DF2": {"on_each_member's_sign": {"agree": 2, "disagree": 0}, "on_each_pair's_order": {"agree": 1, "disagree": 0}, "mean_difference": -0.205, "mean_absolute_difference_as_percent_of_the_mean_size": 8.3, "mean_absolute_difference_in_changes_between_members_as_percent_of_their_mean_size": 5.8}, "optB88-vdW against rev-vdW-DF2": {"on_each_member's_sign": {"agree": 2, "disagree": 0}, "on_each_pair's_order": {"agree": 1, "disagree": 0}, "mean_difference": -0.125, "mean_absolute_difference_as_percent_of_the_mean_size": 5.1, "mean_absolute_difference_in_changes_between_members_as_percent_of_their_mean_size": 9.6}, "RPBE against rev-vdW-DF2": {"on_each_member's_sign": {"agree": 2, "disagree": 0}, "on_each_pair's_order": {"agree": 1, "disagree": 0}, "mean_difference": 0.62, "mean_absolute_difference_as_percent_of_the_mean_size": 25.2, "mean_absolute_difference_in_changes_between_members_as_percent_of_their_mean_size": 50.0}}}]}